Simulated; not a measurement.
{"formula": "Ba12Au6Sn", "space_group": "Im-3", "property": "Bader charges", "method": {"name": "r²SCAN, with Bader's analysis of the density", "program": "our DFT code", "known_error": "In our tests on over 100 crystals, our DFT code's and VASP's mean charges of an element differed by 0.01 e in the median, and by about 0.3 e at most, in perchlorates, where our DFT code's match a calculation with all the electrons."}, "notes": ["A Bader charge is not an oxidation state: in a salt it's usually smaller, and in an alloy it also counts how the atoms share the space.", "Our own script averages the atoms' charges, and gives any maximum of the density on a bond between two like atoms of a non-metal or metalloid to those atoms.", "The values leave out spin–orbit coupling.", "The remaining notes are on the crystal's structure and ground state.", "r²SCAN can give a metal moments that are too large, or that the real one lacks, and can choose the wrong order."], "caution": "Some of these results are doubtful; see the notes after them.", "structure": {"cell": {"a": 11.566}, "sites": [["Ba", "24g", 0, 0.1769, 0.3027], ["Au", "12e", 0.1274, 0, 0.5], ["Sn", "2a", 0, 0, 0]], "relaxed_in": "r²SCAN", "starting_structure": "a calculated one from the Alexandria database"}, "values": {"mean_charges_e": null}, "ground_state": {"method": "r²SCAN", "program": "our DFT code", "energy_above_hull_meV_per_atom": 37, "magnetic_order": "ferromagnetic"}, "notes_on_the_results": {"notes": ["A run for this analysis departs from the ground state's: a moment differs by 0.57 μB. So one of the two isn't converged, or they are in different states. For that reason its figures, which follow, don't count as the crystal's values.", "Bader charges, in e, as each element's mean: Ba +0.97, Au −1.45 and Sn −2.26.", "The density has maxima away from the nuclei, whose 0.64 electrons per formula unit belong to no atom.", "The atoms' regions have mean volumes, in Å³, of: Ba 36.8, Au 40.9 and Sn 70.7. They leave out 2% of the cell, where the density is under 0.001 electrons per bohr³ or belongs to no atom.", "The remaining notes are on the crystal's structure and ground state.", "In its magnetic order, a distortion shifts atoms by up to 0.02 Å, which is averaged out in the structure that is given."]}, "run_times": {"this_property": ["Our DFT code, r²SCAN single point with Bader charges (19 atoms, 5×5×5 k-mesh, spin-polarised): 19 min on 16 vCPUs (Intel Xeon).", "Our DFT code, r²SCAN single point with Bader charges (19 atoms, 5×5×5 k-mesh, spin-polarised): 18 min on 32 vCPUs (Intel Xeon).", "Together these used 15 vCPU-hours."]}}